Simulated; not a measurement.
{"formula": "AuSn3", "space_group": "I-42m", "property": "Bader charges", "method": {"name": "r²SCAN, with Bader's analysis of the density", "program": "our DFT code", "known_error": "In our tests on over 100 crystals, our DFT code's and VASP's mean charges of an element differed by 0.01 e in the median, and by about 0.3 e at most, in perchlorates, where our DFT code's match a calculation with all the electrons."}, "notes": ["Sites are numbered by element in the order of the structure's list, and are given only where an element's atoms differ by 0.05 e or more.", "A Bader charge is not an oxidation state: in a salt it's usually smaller, and in an alloy it also counts how the atoms share the space.", "Our own script averages the atoms' charges, and gives any maximum of the density on a bond between two like atoms of a non-metal or metalloid to those atoms.", "Electrons between the atoms, as in an electride, count as an atom's unless the density has a maximum there.", "The values leave out spin–orbit coupling.", "The remaining notes are on the crystal's structure and ground state.", "r²SCAN puts grey tin, the reference for Sn, about 0.1 eV per atom too far below white tin, the metal (against the real difference in Mehl et al., arXiv:2010.07168). So a metal's formation energy can be about 0.1 eV too high for each Sn atom, as our fit to measured intermetallics also finds, with a wide scatter. That changes its energy above the hull only where elemental Sn is a competing phase."], "caution": "The crystal's structure or ground state is in some doubt; see the notes after the results.", "values": {"mean_charges_e": {"Au": -0.95, "Sn": 0.32}, "charges_of_unlike_sites_e": {"Sn1": 0.48, "Sn2": 0.21, "Sn3": 0.25}, "mean_basin_volumes_Å3": {"Au": 24.9, "Sn": 24.9}}, "structure": {"cell": {"a": 11.816, "c": 5.708}, "sites": [["Au", "8f", 0.2939, 0, 0], ["Sn", "8g", 0.3607, 0, 0.5], ["Sn", "8i", 0.0921, 0.0921, 0.267], ["Sn", "8i", 0.2199, 0.2199, 0.8831]], "relaxed_in": "r²SCAN", "starting_structure": "a calculated one from the Alexandria database"}, "ground_state": {"method": "r²SCAN", "program": "our DFT code", "energy_above_hull_meV_per_atom": 121, "magnetic_order": "none"}, "notes_on_the_results": {"notes": ["The remaining notes are on the crystal's structure and ground state.", "The crystal's relaxation moved far from the starting structure."]}, "run_times": {"this_property": ["Our DFT code, r²SCAN single point with Bader charges (16 atoms, 320 k-points): 33 s on 16 vCPUs (Intel Xeon)."]}}